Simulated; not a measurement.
{"formula": "Sr2Ru7O18", "space_group": "P-1", "property": "electronic permittivity and Born charges", "method": {"name": "HSE06 perturbation theory, with the ions held, on the structure from r²SCAN, in its magnetic order", "program": "dft", "known_error": "In our tests of HSE06 on 15 magnetic insulators, beside four in which it gave no value or didn't finish, the electronic permittivity was typically 6% from the measured one, and no crystal's mean error was much over 10%, except in two compounds of Eu, whose values were 20 and 51% too high, but no tested crystal had a moment on a 4d or 5d metal."}, "notes": ["The indices and the reflectance, at normal incidence, hold well below the gap and above the vibrations, and the polarisability is by Clausius and Mossotti's relation. A single permittivity is a mean over directions, and the single index and the reflectance follow from the mean electronic permittivity. The principal indices are listed lowest first, and the birefringence is their spread.", "Tensors have x along a and y in the plane of a and b, and a Born tensor is that of the atom at its site's listed position, with a row for each direction of the field. An element's sites are numbered in the structure's order.", "The structure's stability wasn't tested in HSE06.", "The remaining notes are on the crystal's structure and ground state.", "r²SCAN can choose the wrong magnetic order, or give one to a crystal that really has none."], "caution": "Some of these results are doubtful; see the notes after them.", "values": {"electronic_permittivity": 9.71, "refractive_index": 3.12, "principal_refractive_indices": [3.028, 3.145, 3.171], "birefringence": 0.143, "reflectance_below_the_gap": 0.264, "electronic_polarisability_Å3_per_formula_unit": 56.1, "electronic_permittivity_tensor": [[9.69, -0.17, 0.33], [-0.17, 9.74, 0.28], [0.33, 0.28, 9.69]], "born_charges_e": [{"site": "Sr", "mean": 3.07, "tensor": [[2.78, -0.21, 0.41], [0.14, 2.8, 0], [0.51, -0.09, 3.62]]}, {"site": "Ru1", "mean": 5.8, "tensor": [[3.27, -0.78, -0.71], [-2.94, 6.3, 0.68], [-2.73, -4.0, 7.83]]}, {"site": "Ru2", "mean": 4.08, "tensor": [[3.93, 0.08, 0.13], [1.24, 3.95, 0.95], [-0.6, 0.25, 4.37]]}, {"site": "Ru3", "mean": 6.76, "tensor": [[6.66, -0.36, 0.01], [-0.05, 7.05, 0.13], [1.02, 0.71, 6.56]]}, {"site": "Ru4", "mean": 5.72, "tensor": [[6.68, -0.08, -1.56], [1.43, 6.37, -1.25], [0.17, 0.88, 4.11]]}, {"site": "O1", "mean": -2.78, "tensor": [[-1.11, 0.1, 0.24], [0.32, -3.54, 1.41], [0.34, 3.13, -3.68]]}, {"site": "O2", "mean": -1.71, "tensor": [[-0.89, -0.46, -1.33], [-0.62, -1.19, -1.22], [-0.79, -1.04, -3.04]]}, {"site": "O3", "mean": -2.9, "tensor": [[-4.11, -1.08, -0.68], [-0.45, -1.51, -1.13], [-0.65, -0.95, -3.06]]}, {"site": "O4", "mean": -2.19, "tensor": [[-1.44, 1.05, -0.21], [0.24, -3.38, 0.49], [0.49, -0.21, -1.75]]}, {"site": "O5", "mean": -2.82, "tensor": [[-2.04, 0.59, 1.27], [0.71, -4.62, 1.8], [0.11, 0.74, -1.8]]}, {"site": "O6", "mean": -2.76, "tensor": [[-2.06, 0.08, 0.74], [0.12, -1.67, -1.55], [0.94, -0.66, -4.53]]}, {"site": "O7", "mean": -2.0, "tensor": [[-1.93, -0.03, 0.56], [-0.84, -2.42, -0.32], [0.52, -0.61, -1.66]]}, {"site": "O8", "mean": -2.5, "tensor": [[-2.42, -0.98, -0.28], [-1.45, -2.83, 0.74], [-0.48, 0.1, -2.26]]}, {"site": "O9", "mean": -2.88, "tensor": [[-5.68, 1.69, 1.05], [0.68, -2.16, -0.39], [-0.2, -0.25, -0.79]]}]}, "structure": {"cell": {"a": 6.665, "b": 7.048, "c": 7.538, "alpha": 92.39, "beta": 95.24, "gamma": 115.94}, "sites": [["Sr", "2i", 0.3148, 0.6826, 0.1046], ["Ru", "1a", 0, 0, 0], ["Ru", "2i", 0.1702, 0.3813, 0.6955], ["Ru", "2i", 0.2056, 0.8781, 0.6891], ["Ru", "2i", 0.387, 0.2803, 0.3831], ["O", "2i", 0.0637, 0.2723, 0.916], ["O", "2i", 0.0911, 0.7616, 0.4537], ["O", "2i", 0.0917, 0.1295, 0.2508], ["O", "2i", 0.1043, 0.6058, 0.7832], ["O", "2i", 0.2831, 0.1682, 0.6099], ["O", "2i", 0.287, 0.0111, 0.9305], ["O", "2i", 0.32, 0.5159, 0.4769], ["O", "2i", 0.4835, 0.5509, 0.8109], ["O", "2i", 0.4969, 0.0838, 0.3238]], "relaxed_in": "r²SCAN", "starting_structure": "a guess, made by putting other elements into another crystal's structure, and relaxing or resizing it with learned potentials"}, "ground_state": {"method": "r²SCAN", "program": "dft", "energy_above_hull_meV_per_atom": 15, "magnetic_order": "antiferromagnetic", "kind_of_order_is_decided_in_this_method": false}, "notes_on_the_results": {"notes": ["Where the gap without exact exchange is narrow or closed, as it is here, HSE06's electronic permittivity can be far off.", "The remaining notes are on the crystal's structure and ground state.", "The magnetic order is undecided, since the lowest states are too close to rank with confidence.", "Against the structure on which the magnetic orders were first compared, the lowest one's relaxation strains the crystal by up to 1.9% and shifts atoms by up to 0.10 Å.", "Without a U, the gap in r²SCAN of a compound with moments on an open d shell can be several times too narrow.", "The ground state leaves out spin–orbit coupling, which is strong on Ru, and can change or remove the moments, and with them the order and any gap."]}, "run_times": {"this_property": ["HSE06 single point (54 atoms, 12 k-points, spin-polarised): 2.9 min on 16 vCPUs (Intel Xeon).", "HSE06 DFPT permittivity and Born charges with their ground state (54 atoms, 12 k-points, further k-points of its own for the field's response, spin-polarised): 77 min on 32 vCPUs (Intel Xeon).", "Together these used 42 vCPU-hours."]}}